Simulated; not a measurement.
{"step": "O–H + H′₂ → O–H′ + HH′", "site": "a dangling bond on O, backed by one Si", "place": "5.7 Å into the amorphous SiO₂ from interface 1, strained Si₀.₇₅Ge₀.₂₅(110) under SiO₂", "stack": "SiO₂ on strained Si₀.₇₅Ge₀.₂₅(110)", "series": ["the step X–H + H′₂ → X–H′ + HH′ (X is the site's own atom), at the dangling bonds in a stack of SiO₂ on strained Si₀.₇₅Ge₀.₂₅(110)", "X–H + H′₂ → X–H′ + HH′ (X is the site's own atom), at the dangling bond that H129 leaves in a stack of SiO₂ on Si(110), and in stacks of the same bonding, by the channel's share of Ge"], "model": "The clean cell has 231 atoms and is 10.9 × 11.5 Å in the plane. It repeats 19 Å of Si₀.₇₅Ge₀.₂₅ and 12 Å of amorphous SiO₂, with no vacuum. In the plane the Si₀.₇₅Ge₀.₂₅ has r²SCAN's lattice constant of Si (a = 5.444 Å). The alloy has its share of Ge in each plane, at random, but its atoms that bond to the film's anions are all Si, and so are those that bear H. Its band edges are those of a 16-atom cell, which in r²SCAN lay within 0.06 eV (about 10% of the gap) of the mean of six random 64-atom ones. The film is one small, fully bonded network of about 2.3 g/cm³, which stands in for the glass. The channel's atoms with one, two and three bonds to O number 10, 1 and 0 at interface 1, and 10, 0 and 0 at interface 2. The cell has the bonds of a model of SiO₂ on Si(110). That is one of 48 networks that were annealed by switching bonds under a model of springs, with six H atoms on chosen sorts of site. The learned potential PET-MAD relaxed the lowest, and r²SCAN chose among eight for a low energy, a clean gap, a small field in the channel and a usual density. The cell was aged until 47 anneals and pushes with PET-MAD proposed nothing that r²SCAN put 0.01 eV lower. r²SCAN then relaxed its atoms and its period. A real interface has many local structures, and this is only one.", "method": "Plane-wave PAW DFT in our DFT code, with waves that fade out about a cutoff of 510 eV and end at 561, the one k-point (¼, ¼, ¼) and 0.01 eV of Gaussian smearing. A model of springs sketched routes for this step, with its possible partners and the sides from which they meet. A learned potential followed those, and proposed 2 routes. The meta-GGA r²SCAN took a single point at each one's top, and relaxed the ends of each, with all atoms free in a fixed lattice. It ran a climbing-image nudged elastic band of five inner images on 2 of them, and the one with about the lowest top is given, with a preference for the named bonds and for low ends. The screened hybrid HSE06 then relaxed that route's ends and band again. The values in the double range-separated hybrid HISS are single points on HSE06's structures. The values in r²SCAN+rVV10 and the GGA RPBE are single points on r²SCAN's structures. The periodic images of each stage's fitted dipole are removed by this study's own model of layered dielectrics. Every functional's start, top and end were solved with a search for lower electronic states. This is one step at one site of one model, and another mechanism can be lower. The energies have no vibrations, tunnelling or temperature.", "known_errors": "Against 10 measured activation energies of H₂'s reaction with dangling bonds and of the H's loss, with zero-point terms, HSE06 was 0.35 eV off on average (16% of their size). That missed our marks, but beat predicting no change between like cases. The others' mean misses were: HISS 0.36 eV (17%), r²SCAN 0.39 eV (18%). At the Si and Ge of a channel, its barriers counted from H₂ in the gas were on average 0.33 eV too low (21%), and its energies to free an H atom 0.48 eV too high (18%). Some of the measured barriers count from H₂ dissolved in the oxide, which could move that first error by 0.1 eV (6%) either way. Those are all in Si, SiGe, SiC or SiO₂, and no other material's, passivant's or step's energy was checked. In 162 cases drawn at random, a wider search from another seed found a top over 0.1 eV lower in r²SCAN for 11, by up to 1.05 eV (65% of its barrier). In 124 cases, VASP's r²SCAN barrier on the same structures differed by 0.01 eV on average (0.9%).", "conventions": "The reaction energy is the end's less the start's. Each is this route's own local minimum, with the reactants or the products side by side, and their lowest form can lie well under it. Atoms keep their numbers in the clean stack, but for added ones and the site's own H, which follow those, and z runs across the layers. Each near atom is given in one periodic image, so a bond may cross the cell's edge. An IAO charge is an atom's charge in our DFT code's intrinsic atomic orbitals.", "bonds_in_HSE06": {"broken": ["O128–H232", "H233–H234"], "formed": ["O128–H233", "H232–H234"]}, "barrier_eV": {"HSE06": 2.8, "HISS": 3.0, "r²SCAN": 2.73, "r²SCAN+rVV10": 2.72, "RPBE": 2.66}, "reverse_barrier_eV": {"HSE06": 2.8, "HISS": 3.0, "r²SCAN": 2.73, "r²SCAN+rVV10": 2.72, "RPBE": 2.66}, "reaction_energy_eV": {"HSE06": 0.0, "HISS": 0.0, "r²SCAN": 0.0, "r²SCAN+rVV10": 0.0, "RPBE": 0.0}, "eV over the neutral passivated site alone and H₂ in the gas": {"start": {"HSE06": 0.09, "HISS": 0.06, "r²SCAN": 0.03, "r²SCAN+rVV10": -0.06, "RPBE": 0.28}, "top": {"HSE06": 2.89, "HISS": 3.05, "r²SCAN": 2.76, "r²SCAN+rVV10": 2.66, "RPBE": 2.95}, "end": {"HSE06": 0.09, "HISS": 0.06, "r²SCAN": 0.03, "r²SCAN+rVV10": -0.06, "RPBE": 0.28}}, "agreement_of_the_functionals": {"spread_of_the_barrier": "0.34 eV, or 12% of HSE06's barrier", "all_give_the_reaction_energy_one_sign": true}, "paths": {"HSE06": {"distance_along_it_angstrom": [0.0, 1.03, 2.4, 3.89, 5.07, 5.25, 6.29], "uncorrected_energy_eV": [0.0, 0.04, 2.8, 0.04, 0.04, 0.03, 0.0], "lengths_angstrom": {"O128–H232": [0.96, 0.96, 1.4, 2.74, 2.68, 2.67, 3.04], "O128–H233": [2.7, 2.48, 1.4, 0.96, 0.96, 0.96, 0.96], "H232–H234": [2.21, 2.11, 0.96, 0.74, 0.74, 0.74, 0.74], "H233–H234": [0.74, 0.74, 0.96, 1.88, 2.78, 2.73, 2.0]}}, "r²SCAN": {"distance_along_it_angstrom": [0.0, 1.07, 2.33, 3.63, 4.58, 5.65, 6.66], "uncorrected_energy_eV": [0.0, 0.06, 2.73, 0.07, 0.01, 0.01, 0.0], "lengths_angstrom": {"O128–H232": [0.96, 0.96, 1.42, 2.61, 3.02, 2.58, 3.07], "O128–H233": [2.7, 2.43, 1.42, 0.96, 0.96, 0.96, 0.96], "H232–H234": [2.26, 2.04, 0.96, 0.74, 0.74, 0.74, 0.74], "H233–H234": [0.74, 0.74, 0.97, 1.86, 2.02, 2.48, 2.07]}}}, "hydrogen's_vibrations_in_r²SCAN": {"moving_atoms_with_all_others_held": ["H232", "H233", "H234"], "harmonic_modes_per_cm": {"start": [162, 226, 268, 301, 373, 478, 767, 3737, 4412], "top": ["2405i", 279, 322, 499, 940, 1195, 1580, 2447, 2722], "end": [165, 227, 269, 301, 373, 475, 768, 3735, 4412]}, "zero_point_energy_to_add_eV": {"barrier": {"H": -0.046, "D": -0.032}, "reverse_barrier": {"H": -0.046, "D": -0.033}, "reaction_energy": {"H": 0.0, "D": 0.0}}}, "rates": {"about": "Estimates as (kT/h) exp(−barrier/kT), with any zero-point term above, and with no entropy or tunnelling. They are for atoms that already lie as at that end, so the supply of a reactant isn't in them. A barrier under 0.15 eV has none, nor has a path with no top between its ends, or an end that is held or that lies over a dip. The isotope ratio is from the harmonic partition functions of the modes above. An error of 0.1 eV is a factor of 18 at 125 °C, and of 6 at 400 °C.", "forward at 125 °C": {"log10_per_second": {"HSE06": -21.9, "HISS": -24.5, "r²SCAN": -21.1, "r²SCAN+rVV10": -20.9, "RPBE": -20.2}, "spread_in_decades": 4.3, "rate_over_that_with_D_for_every_moving_H": 2.9}, "forward at 400 °C": {"log10_per_second": {"HSE06": -7.5, "HISS": -9.0, "r²SCAN": -6.9, "r²SCAN+rVV10": -6.9, "RPBE": -6.4}, "spread_in_decades": 2.6, "rate_over_that_with_D_for_every_moving_H": 2.5}, "reverse at 125 °C": {"log10_per_second": {"HSE06": -21.9, "HISS": -24.5, "r²SCAN": -21.1, "r²SCAN+rVV10": -20.9, "RPBE": -20.2}, "spread_in_decades": 4.3, "rate_over_that_with_D_for_every_moving_H": 2.9}, "reverse at 400 °C": {"log10_per_second": {"HSE06": -7.5, "HISS": -9.0, "r²SCAN": -6.9, "r²SCAN+rVV10": -6.9, "RPBE": -6.4}, "spread_in_decades": 2.6, "rate_over_that_with_D_for_every_moving_H": 2.5}}, "electrons_in_HSE06": {"gap of Si₀.₇₅Ge₀.₂₅, eV": 0.9, "start": {"iao_charges": {"H232": 0.42, "H233": -0.01, "H234": 0.02, "O128": -0.85}}, "top": {"iao_charges": {"H232": 0.3, "H233": 0.31, "H234": -0.04, "O128": -0.94}, "localised orbitals over the valence edge of Si₀.₇₅Ge₀.₂₅": [{"eV": -3.11, "spin": "both", "filling": 1.0, "largest_shares": {"O128": 0.36, "H234": 0.1}}]}, "end": {"iao_charges": {"H232": 0.01, "H233": 0.42, "H234": -0.01, "O128": -0.85}}}, "ends_in_HSE06": {"start": [{"atom": "H232", "bonds_angstrom": {"O128": 0.957}}, {"atom": "H233", "bonds_angstrom": {"H234": 0.743}}, {"atom": "H234", "bonds_angstrom": {"H233": 0.743}}, {"atom": "O128", "bonds_angstrom": {"H232": 0.957, "Si140": 1.614}, "bond_angles_degrees": [121.6]}], "end": [{"atom": "H232", "bonds_angstrom": {"H234": 0.744}}, {"atom": "H233", "bonds_angstrom": {"O128": 0.957}}, {"atom": "H234", "bonds_angstrom": {"H232": 0.744}}, {"atom": "O128", "bonds_angstrom": {"H233": 0.957, "Si140": 1.614}, "bond_angles_degrees": [121.3]}]}, "near_atoms_in_HSE06_angstrom": {"start": {"H234": [0.29, -0.91, 0.01], "H232": [0.22, 0.98, 1.17], "H233": [0.75, -0.37, -0.23], "O128": [0.62, 1.83, 1.33], "O163": [-2.67, 0.58, 0.1], "H123": [-1.23, -0.32, -2.4], "O228": [0.89, 0.97, -2.6], "O202": [-1.92, -2.12, -0.55], "O225": [-0.79, -1.14, 2.59], "Si122": [0.09, -0.35, -3.07], "Si130": [-2.99, -1.01, -0.07], "O178": [1.82, -1.34, 2.33], "O189": [0.82, -1.73, -2.62], "Si140": [2.22, 2.02, 1.43], "O160": [3.02, 1.03, 0.43], "Si134": [0.61, -1.23, 3.4], "O222": [1.76, 3.18, -1.61], "O165": [3.9, -1.39, 0.66], "O215": [2.72, 1.78, 2.95], "O167": [2.51, 3.53, 0.9], "O187": [0.82, 0.05, 4.33], "Si156": [1.88, 4.25, -0.41], "O191": [0.5, 4.95, 0.08]}, "top, those over 0.1 Å from the start": {"H234": [0.0, 0.0, 0.0], "H232": [0.26, 0.34, 0.86], "H233": [0.26, 0.92, 0.12], "O128": [0.66, 1.63, 1.26]}, "end, those over 0.1 Å from the start": {"H234": [0.78, -0.4, -0.22], "H232": [0.27, -0.89, 0.01], "H233": [0.23, 0.97, 1.12]}}, "other_routes_in_r²SCAN": ["Its top lies 0.08 eV over the given one's."], "run_times": ["r²SCAN relaxation in our DFT code (231 atoms): 51 s on 16 vCPUs (AMD EPYC).", "r²SCAN single point with a search for lower states in our DFT code, 4 runs (231 to 233 atoms): 140 to 392 s each on 16 vCPUs (AMD EPYC, Intel Xeon).", "sketches of the reaction's routes from a model of springs: 5 s on 2 vCPUs (AMD EPYC).", "searches for saddles and their ends with a learned potential, and not DFT (233 atoms): 30 s on one shared H100.", "r²SCAN single point in our DFT code, 2 runs (233 atoms): 45 to 57 s each on 16 vCPUs (AMD EPYC).", "r²SCAN relaxation of a reaction's end in our DFT code, 4 runs (233 atoms): 114 to 355 s each on 16 vCPUs (AMD EPYC, Intel Xeon).", "r²SCAN elastic band in our DFT code, 2 runs (233 atoms): 1,358 to 1,552 s each on 16 vCPUs (AMD EPYC).", "HSE06 relaxation in our DFT code (231 atoms): 279 s on 16 vCPUs (AMD EPYC).", "HSE06 single point with a search for lower states in our DFT code (231 atoms): 31 s on one H200.", "HSE06 relaxation of a reaction's end in our DFT code, 2 runs (233 atoms): 659 to 679 s each on 16 vCPUs (Intel Xeon).", "HSE06 elastic band in our DFT code (233 atoms): 1,946 s on 32 vCPUs (AMD EPYC).", "HSE06 single point with a search for lower states in our DFT code, 3 runs (233 atoms): 746 to 1,340 s each on 32 vCPUs (AMD EPYC, Intel Xeon).", "HISS single point with a search for lower states in our DFT code, 3 runs (233 atoms): 705 to 1,720 s each on 32 vCPUs (AMD EPYC, Intel Xeon).", "HISS single point with a search for lower states in our DFT code (231 atoms): 48 s on one H200.", "RPBE single point with a search for lower states in our DFT code, 4 runs (231 to 233 atoms): 110 to 117 s each on 16 vCPUs (AMD EPYC, Intel Xeon).", "r²SCAN+rVV10 single point with a search for lower states in our DFT code, 4 runs (231 to 233 atoms): 119 to 147 s each on 16 vCPUs (AMD EPYC).", "r²SCAN displacements of hydrogen in our DFT code, 3 runs (233 atoms): 497 to 1,340 s each on 16 vCPUs (AMD EPYC, Intel Xeon)."]}